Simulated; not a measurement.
{"formula": "MoN", "space_group": "P6_3/mmc", "property": "surface energy and work function", "of": {"face": "(1 0 -1 1)", "termination": "half a plane of Mo, with N at 0.94 Å beneath it as cut"}, "method": {"name": "r²SCAN on a slab", "program": "dft", "known_error": "In our r²SCAN tests, work functions were 0.2 eV too low on average and up to 0.7 (37 faces of 16 crystals), and five elements' mean surface energies within 21% of measurement; compounds' are untested."}, "notes": ["The surface stress is rough: in our test on one face of a metal, it went from 0.8 to 1.9 N/m with the mesh and the thickness.", "The cut leaves half of one plane on each side, and a face that ends in a whole plane can have very different values.", "The cut breaks 28.4 Mo–Mo (2.84 to 2.85 Å) and 28.4 Mo–N (2.17 Å) bonds per nm², for the two new faces together.", "The slab is bare and stoichiometric. A learned potential (PET-OMat) chose its cut and starting positions, from which r²SCAN relaxed it, with its middle held. A reconstruction may have been missed, and no other thickness was tried.", "The remaining notes are on the crystal's structure and ground state.", "A measured crystal that otherwise matches it is reported with a distortion to a lower symmetry, which the calculated one lacks."], "caution": "The crystal's structure or ground state is in some doubt; see the notes after the results.", "values": {"surface_energy_J_per_m2": 2.27, "work_function_eV": 3.95, "tensile_surface_stress_averaged_over_directions_N_per_m": 2.3, "outer_atoms_move_out_from_slab_middle_A": {"Mo": -0.17}}, "measured": ["Measured on MoN (phase not stated): work function 5.33 eV (capacitor top electrode material)."], "structure": {"cell": {"a": 2.847, "c": 5.673}, "sites": [["Mo", "2a", 0, 0, 0], ["N", "2c", "1/3", "2/3", 0.25]], "relaxed_in": "r²SCAN", "starting_structure": "a calculated one from the Materials Project", "slab": {"atoms": 56, "thickness_A": 15.8, "surface_cell": {"a": 2.85, "b": 12.37, "gamma": 90.0}}}, "ground_state": {"method": "r²SCAN", "program": "dft", "energy_above_hull_meV_per_atom": 60, "magnetic_order": "none"}, "notes_on_the_results": {"notes": ["Another cut of this face gives 2.3 J/m², as the mean of its two sides.", "The remaining notes are on the crystal's structure and ground state.", "Another structure of this formula, a measured one (COD 1532798) in space group P6_3mc, lies 27 meV per atom below the crystal."]}, "run_times": {"this_property": ["The learned potential PET-OMat, screening and relaxations of candidate slabs, 3 runs (at most 112 atoms): from 23 s (1 face) to 2.0 min (13 faces) on 16 vCPUs (Intel Xeon), summing to 3.2 min.", "r²SCAN relaxation in a fixed cell, 5 runs (cell with vacuum): from 23 s (12 atoms, 169 k-points, 5 steps) to 8.0 min (28 atoms, 78 k-points, 16 steps) on 16 vCPUs, summing to 19 min.", "r²SCAN single point, 5 runs: from 18 s (8 atoms, 2,508 k-points) to 70 s (56 atoms, 95 k-points, cell with vacuum) on 16 vCPUs, summing to 3.3 min.", "r²SCAN single point, 5 runs: from 5 s (4 atoms, 4,332 k-points) to 89 s (8 atoms, 2,755 k-points) on 4 vCPUs (Intel Xeon), summing to 3.1 min.", "Together these used 6.9 vCPU-hours.", "These runs were for 5 cuts of its faces together."]}}